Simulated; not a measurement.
{"property": "adsorption energy", "adsorbate": "GaCl3", "adsorbate_name": "gallium trichloride", "adsorbate_formula": "Cl3Ga", "surface": "bare Ru(0001)", "series": ["Adsorption of compounds of Ga on bare Ru(0001), changing the ligands", "Adsorption of the compounds MCl3 on bare Ru(0001), changing the central atom M", "Adsorption of GaCl3 on the close-packed faces of bare metals, changing the metal", "Adsorption of GaCl3 on the metals, nitrides and oxides that meet in selective deposition, changing the surface", "Adsorption of GaCl3 on Ru(0001), changing how the surface is ended"], "definition": "The energy of the slab with one adsorbate, less those of the relaxed clean slab and the free adsorbate, so that a negative one means binding. It has no zero-point, thermal or spin–orbit term.", "method": "Plane-wave PAW DFT, with a dipole correction and Gaussian smearing of 0.2 eV, extrapolated to none. r²SCAN+rVV10 relaxed the slabs at a cutoff of 570 eV with a shifted 2×2 mesh, and their energies are single points with a shifted 3×3 mesh. rev-vdW-DF2 and vdW-DF2 each relaxed the lowest structure and its references again, with no search of its own (so a looser form may be lower in it) and with the slab scaled to its own lattice, at 510 eV (570 for vdW-DF2). The free adsorbate is in a box, at Γ with 0.01 eV of smearing. The DFT code's cutoffs are the middle of a smooth edge, and its single points have its search for lower electronic states. The slab's runs have no spin.", "slab": "The slab was cut from the bulk crystal, with 4 atomic layers. The lowest 2 are held at the bulk's places. Its cell has 64 Ru, and one adsorbate on one side, which is 0.99 per nm².", "search": "The learned potential PET-MAD with D3 and another learned potential proposed poses from 208 starts and 48 further moves. DFT took a few steps in 13 trials, and went on to relax 6. The search was for the whole molecule, and didn't look for its reactions, whose products may lie much lower. Starts were put in contact, so a barrier may lie between the gas and a structure here.", "known_errors": "Against 16 measured energies of NH₃ and small organic molecules on Cu, Ag, Au and Pt, r²SCAN+rVV10 failed our check. It missed them by 0.22 eV on average (31% of their mean), always binding too strongly, and changes between like cases by 0.22 eV (42%). The other methods' errors in the energies were 11% in rev-vdW-DF2, 34% in vdW-DF2 and 55% in RPBE (4 cases). None of those adsorbates had Cl or Ga. Against the RPA on its own structures, on Cu, Ru, Mo and TiN, r²SCAN+rVV10 bound molecules more strongly by 0.42 eV on average (44%, in 38 cases), and atoms and radicals by 0.45 eV (12%, in 17). rev-vdW-DF2 did so by 21% and 13%. In 70 random cases, two searches that were at least as thorough as this one differed by over 0.05 eV in five (by up to 1.2 eV, or about 50%), and in a sixth only one of them found a minimum with the molecule whole. So a lower structure is missed in a few per cent or more. In 25 cases, 1.3 to 2 times the area moved the energy by 0.02 eV on average (1%), and 0.19 at most. On ten metallic faces two more held layers moved CO's and O's energies by 0.06 eV on average (2%), and by 0.13 at most.", "notes": ["The energies count from a single molecule, but its vapour can be largely dimers or larger clusters, from which it would bind less strongly."], "adsorption_energy_eV": {"r²SCAN+rVV10": -2.76, "rev-vdW-DF2": -2.34, "vdW-DF2": -1.63}, "agreement": "The 3 functionals agree on the sign. They span 1.13 eV, or 41% of r²SCAN+rVV10's value.", "lower_product_from_another_start": {"about": "So in r²SCAN+rVV10 the whole adsorbate is at best metastable. The barrier to this wasn't calculated and may be high, and other products may lie lower.", "binding": "It is split into ClGa (bonded to the surface's Ru) and 2 × Cl (bonded to the surface's Ru). Within the adsorbate 2 Ga–Cl bonds opened.", "energy_from_the_same_zero_eV": {"r²SCAN+rVV10": -4.46, "rev-vdW-DF2": -4.18, "vdW-DF2": -3.09}}, "log10_of_the_desorption_rate_per_s": {"about": "Only an estimate, which takes the binding energy for the barrier. Its prefactor of 1e16 per second is assumed, and could be off by two or three powers of ten. Each 0.1 eV of error in the energy is about another, and r²SCAN+rVV10 mostly binds too strongly, so the true rate is probably higher, and may lie outside the range. A reaction may come first.", "150 °C": {"r²SCAN+rVV10": -17, "range_over_the_functionals": [-17, -3]}, "300 °C": {"r²SCAN+rVV10": -8, "range_over_the_functionals": [-8, 2]}}, "in_r²SCAN+rVV10": {"geometry": {"about": "A bond here is a distance within 0.4 Å of the sum of two covalent radii, or 0.3 Å with H.", "binding": "Its Ga is bonded to 3 Ru of the surface; 3 of its Cl are each bonded to 1 Ru of the surface.", "bonds_to_the_surface": {"adsorbate Ga (which had bonds to 3 Cl) to surface Ru": {"ang": [2.54, 2.55, 2.55], "bond_index_ICOBI": [0.3, 0.3, 0.3]}, "adsorbate Cl (which had bonds to 1 Ga) to surface Ru": {"ang": [2.62, 2.62, 2.63], "bond_index_ICOBI": [0.21, 0.21, 0.21]}}, "height_of_its_lowest_Ga_over_the_outermost_Ru_ang": 1.98, "its_most_changed_bonds_free_and_adsorbed_ang": {"Ga–Cl": [[2.1, 2.254], [2.1, 2.247], [2.1, 2.247]]}, "angles_free_and_adsorbed_deg": {"at its bonded Ga": [[120.0, 120.0, 120.0], [111.2, 112.1, 112.2]]}, "largest_move_in_the_slab_but_for_H_ang": {"Ru": 0.13}, "shortest_distance_to_its_periodic_images_ang": 7.05}, "parts_of_the_energy_eV": {"straining_the_slab": 0.3, "straining_the_adsorbate": 0.98, "joining_the_two_in_those_shapes": -4.04}, "rVV10's_term_within_the_whole_eV": -0.63, "bader_charges_e": {"net_on_the_adsorbate's_atoms": -0.45, "at_its_closest_bonds_before_and_after": {"adsorbate Ga (which had bonds to 3 Cl)": [1.61, 1.19], "adsorbate Cl (which had bonds to 1 Ga)": [-0.54, -0.54], "surface Ru": [-0.06, -0.01]}}, "dipole_of_the_free_adsorbate_debye": 0.0, "work_function_clean_and_covered_eV": [5.15, 5.04], "d_band_centre_of_the_clean_site_from_the_fermi_level_eV": {"Ru": -1.59}, "vibrations": {"about": "Harmonic and unscaled. The slab is fixed but for atoms bonded to the adsorbate (unless 6.5 or more times as heavy as their partner), so some modes are partly the slab's. The zero-point change is with all of it fixed. The adsorbed list has only modes with over 12% of their kinetic energy on the adsorbate. Modes against the surface are rough, and those under 100 cm⁻¹ aren't listed.", "free_per_cm": [464, 464, 378, 138, 125, 125], "adsorbed_per_cm": [333, 332, 279, 243, 173, 149, 109, 103, 100], "change_of_zero_point_energy_on_adsorption_eV": 0.01}, "other_relaxed_structures": [{"binding": "Its Ga is bonded to 3 Ru of the surface; 3 of its Cl are each bonded to 1 Ru of the surface.", "closest_bonds": ["adsorbate Ga (which had bonds to 3 Cl) to surface Ru, 2.55 Å", "adsorbate Ga (which had bonds to 3 Cl) to surface Ru, 2.56 Å"], "energy_from_the_same_zero_eV": -2.73}, {"binding": "Its Ga is bonded to 1 Ru of the surface; 3 of its Cl are each bonded to 1 Ru of the surface.", "closest_bonds": ["adsorbate Ga (which had bonds to 3 Cl) to surface Ru, 2.34 Å", "adsorbate Cl (which had bonds to 1 Ga) to surface Ru, 2.63 Å"], "energy_from_the_same_zero_eV": -2.66}], "structure": {"about": "In Å, from the slab's nearest atom, with z along the outward normal.", "cell_ang": [[10.788, 0.0, 0.0], [-5.394, 9.343, 0.0], [0.0, 0.0, 27.0]], "adsorbate": ["Ga -1.43 0.83 1.93", "Cl -1.44 2.97 2.59", "Cl 0.44 -0.25 2.57", "Cl -3.29 -0.24 2.59"], "nearest_atoms_of_the_slab": ["Ru 0.00 0.00 0.00", "Ru -1.44 2.50 0.01", "Ru -2.89 0.00 0.01", "Ru 2.62 0.07 -0.08", "Ru 1.25 -2.30 -0.08", "Ru -0.08 4.74 -0.07", "Ru -2.81 4.74 -0.08", "Ru -4.14 -2.30 -0.07", "Ru -5.51 0.06 -0.08", "Ru 1.29 2.42 -0.07", "Ru -1.45 -2.33 -0.07", "Ru -4.18 2.41 -0.07"]}}, "as_the_other_functionals_relaxed_it": {"rev-vdW-DF2": {"lattice_longer_by_percent": 0.5, "bond_from_its_Ga_to_Ru_ang": 2.56}, "vdW-DF2": {"lattice_longer_by_percent": 3.6, "bond_from_its_Ga_to_Ru_ang": 2.67}}, "orbital_levels_from_the_vacuum_eV": {"about": "An empty level within 1.2 eV of the vacuum is left out.", "r²SCAN+rVV10": {"free_adsorbate": {"highest_filled": -8.37, "lowest_empty": -2.71}}}, "runs_below": "They are those on the slab with its adsorbate, and any that ran out of memory. The references' had like inputs, and are left out with their warnings. The first steps were stopped after six on purpose, which the DFT code can call a failure.", "run_times": ["relaxations with a learned potential, and not DFT (68 atoms): 22 s on one shared H100.", "search for poses with the learned potential PET-MAD-S 1.6.0 and D3 (68 atoms): 452 s on 16 vCPUs (Intel Xeon).", "r²SCAN+rVV10 first steps from several poses in the DFT code, 4 runs (68 atoms): 282 to 574 s each on 8 vCPUs (AMD EPYC).", "r²SCAN+rVV10 relaxation (68 atoms): 213 s on 8 vCPUs (AMD EPYC).", "r²SCAN+rVV10 forces at displaced structures, for vibrations, in the DFT code (68 atoms): 2,438 s on 8 vCPUs (AMD EPYC).", "r²SCAN+rVV10 single point, 4 runs (68 atoms): 265 to 473 s each on 8 vCPUs (AMD EPYC).", "rev-vdW-DF2 relaxation, 2 runs (68 atoms): 69 to 95 s each on 8 vCPUs (AMD EPYC).", "rev-vdW-DF2 single point, 2 runs (68 atoms): 74 to 85 s each on 8 vCPUs (AMD EPYC).", "vdW-DF2 relaxation, 2 runs (68 atoms): 226 to 242 s each on 8 vCPUs (AMD EPYC).", "vdW-DF2 single point, 2 runs (68 atoms): 70 to 87 s each on 8 vCPUs (AMD EPYC)."]}